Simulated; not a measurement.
{"formula": "Sr3Ga10TiO20", "space_group": "C2/m", "property": "electric field gradients and quadrupole couplings", "method": {"name": "r²SCAN", "program": "dft", "known_error": "In our tests on 74 crystals, 83 quadrupole couplings of various elements lay typically 10% from the measured ones, and within 25% four times in five, though small ones can be far off."}, "notes": ["The gradients are for atoms at rest. Vzz is the tensor's principal value of largest size. A coupling is the size of eQVzz/h, for the isotope's tabulated quadrupole moment Q (Stone, IAEA, INDC(NDS)-0833, 2021). A site's number counts its element's sites in the structure's order.", "The remaining notes are on the crystal's structure and ground state.", "In a wide-gap oxide of Ti, V, Nb, Ta, Mo or W, the gap in r²SCAN is typically 0 to 15% below the measured edge of absorption, by our tests."], "caution": "Some of these results are doubtful; see the notes after them.", "values": {"sites": {"Sr1": {"Vzz_1e21_V_per_m2": -11.9, "asymmetry": 0.47, "isotope": "87Sr", "quadrupole_coupling_size_MHz": 87.7, "highest_NQR_line_MHz": 14.4}, "Sr2": {"Vzz_1e21_V_per_m2": -6.01, "asymmetry": 0.01, "isotope": "87Sr", "quadrupole_coupling_size_MHz": 44.3, "highest_NQR_line_MHz": 7.38}, "Ga1": {"Vzz_1e21_V_per_m2": 0.47, "asymmetry": 0.85, "Vzz_axis": "at 44° to its shortest bond (to O)", "isotope": "69Ga", "quadrupole_coupling_size_MHz": 1.94, "highest_NQR_line_MHz": 1.08}, "Ga2": {"Vzz_1e21_V_per_m2": -4.95, "asymmetry": 0.75, "Vzz_axis": "at 16° to its shortest bond (to O)", "isotope": "69Ga", "quadrupole_coupling_size_MHz": 20.5, "highest_NQR_line_MHz": 11.1}, "Ga3": {"Vzz_1e21_V_per_m2": 1.49, "asymmetry": 0.74, "Vzz_axis": "at 59° to its shortest bond (to O)", "isotope": "69Ga", "quadrupole_coupling_size_MHz": 6.18, "highest_NQR_line_MHz": 3.36}, "Ti": {"Vzz_1e21_V_per_m2": -5.15, "asymmetry": 0.1, "isotope": "49Ti", "quadrupole_coupling_size_MHz": 30.7, "highest_NQR_line_MHz": 6.58}, "O1": {"Vzz_1e21_V_per_m2": 7.27, "asymmetry": 0.71, "isotope": "17O", "quadrupole_coupling_size_MHz": 4.5, "highest_NQR_line_MHz": 1.25}, "O2": {"Vzz_1e21_V_per_m2": 3.45, "asymmetry": 0.98, "isotope": "17O", "quadrupole_coupling_size_MHz": 2.13, "highest_NQR_line_MHz": 0.567}, "O3": {"Vzz_1e21_V_per_m2": 5.68, "asymmetry": 0.74, "isotope": "17O", "quadrupole_coupling_size_MHz": 3.51, "highest_NQR_line_MHz": 0.97}, "O4": {"Vzz_1e21_V_per_m2": -8.22, "asymmetry": 0.17, "isotope": "17O", "quadrupole_coupling_size_MHz": 5.09, "highest_NQR_line_MHz": 1.52}, "O5": {"Vzz_1e21_V_per_m2": 5.92, "asymmetry": 0.97, "isotope": "17O", "quadrupole_coupling_size_MHz": 3.66, "highest_NQR_line_MHz": 0.975}, "O6": {"Vzz_1e21_V_per_m2": 7.96, "asymmetry": 0.74, "isotope": "17O", "quadrupole_coupling_size_MHz": 4.93, "highest_NQR_line_MHz": 1.36}}}, "structure": {"cell": {"a": 15.501, "b": 11.679, "c": 5.099, "beta": 108.52}, "sites": [["Sr", "2a", 0, 0, 0], ["Sr", "4i", 0.2774, 0, 0.2846], ["Ga", "4h", 0, 0.3653, 0.5], ["Ga", "8j", 0.1399, 0.2829, 0.1663], ["Ga", "8j", 0.1424, 0.1355, 0.6523], ["Ti", "2b", 0, 0.5, 0], ["O", "4i", 0.0936, 0, 0.4957], ["O", "4i", 0.4338, 0, 0.6112], ["O", "8j", 0.0751, 0.3818, 0.8924], ["O", "8j", 0.0798, 0.2521, 0.4225], ["O", "8j", 0.1423, 0.1397, 0.0131], ["O", "8j", 0.2407, 0.3636, 0.3529]], "relaxed_in": "r²SCAN", "starting_structure": "a calculated one from the Materials Project"}, "ground_state": {"method": "r²SCAN", "program": "dft", "energy_above_hull_meV_per_atom": 15, "magnetic_order": "none"}, "notes_on_the_results": {"notes": ["By Löwdin's projections, Ga1's p orbital along the axis of Vzz holds 0.43 electrons, and the two across it 0.43 each on average; Ga2's p orbital along the axis of Vzz holds 0.44 electrons, and the two across it 0.41 each on average; Ga3's p orbital along the axis of Vzz holds 0.42 electrons, and the two across it 0.43 each on average. These counts move charge from anions to cations, so they compare only between sites with like neighbours, and to about 0.03 electron. In our tests an imbalance of under 0.2 electron followed the gradient poorly.", "Where the asymmetry is near 1, Vzz's sign and axis say little."]}, "run_times": {"this_property": ["r²SCAN single point with electric field gradients (34 atoms, 96 k-points): 20 s on 16 vCPUs (AMD EPYC).", "r²SCAN single point (34 atoms, 96 k-points): 28 s on 16 vCPUs (AMD EPYC).", "Together these used 13 vCPU-minutes."]}}